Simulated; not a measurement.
{"formula": "TaZnAl4", "space_group": "Pmmm", "property": "Bader charges", "method": {"name": "r²SCAN, with Bader's analysis of the density", "program": "our DFT code", "known_error": "In our tests on over 100 crystals, our DFT code's and VASP's mean charges of an element differed by 0.01 e in the median, and by about 0.3 e at most, in perchlorates, where our DFT code's match a calculation with all the electrons."}, "notes": ["Sites are numbered by element in the order of the structure's list, and are given only where an element's atoms differ by 0.05 e or more.", "A Bader charge is not an oxidation state: in a salt it's usually smaller, and in an alloy it also counts how the atoms share the space.", "Our own script averages the atoms' charges, and gives any maximum of the density on a bond between two like atoms of a non-metal or metalloid to those atoms.", "Electrons between the atoms, as in an electride, count as an atom's unless the density has a maximum there.", "The values leave out spin–orbit coupling."], "values": {"mean_charges_e": {"Ta": -0.63, "Zn": -1.08, "Al": 0.43}, "charges_of_unlike_sites_e": {"Al1": 0.31, "Al2": 0.54}, "mean_basin_volumes_Å3": {"Ta": 21.5, "Zn": 19.8, "Al": 13.4}}, "structure": {"cell": {"a": 3.019, "b": 3.826, "c": 8.228}, "sites": [["Ta", "1a", 0, 0, 0], ["Zn", "1h", 0.5, 0.5, 0.5], ["Al", "2q", 0, 0, 0.336], ["Al", "2t", 0.5, 0.5, 0.1689]], "relaxed_in": "r²SCAN", "starting_structure": "a calculated one from the Alexandria database"}, "ground_state": {"method": "r²SCAN", "program": "our DFT code", "energy_above_hull_meV_per_atom": 120, "magnetic_order": "none"}, "run_times": {"this_property": ["Our DFT code, r²SCAN single point with Bader charges (6 atoms, 864 k-points): 27 s on 4 vCPUs (AMD EPYC)."]}}